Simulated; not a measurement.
{"formula": "LaNiF5", "space_group": "C2/c", "property": "lattice thermal conductivity", "of": {"temperature_K": 600}, "method": {"name": "the phonons' Boltzmann equation with three-phonon, four-phonon and isotope scattering but none by spins, and wave-like tunnelling between branches, on forces from r²SCAN+U", "program": "The DFT code, phono3py 4.13 and FourPhonon 1.3, with our own scripts for the force constants", "known_error": "In our tests near 300 K, some in PBEsol, crystals that were too anharmonic for this method or had imaginary modes came out at 0.3 to 4 times the measured value."}, "notes": ["The crystal is taken as perfectly ordered, and any mixing of its elements on one kind of site, as in a solid solution, would usually lower the conductivity, and greatly if their masses differ widely.", "The forces are those of the antiferromagnetic state that was calculated, at 0 K. Heat that the spins carry is left out, and so is their scattering of phonons. That scattering would lower the lattice's part, above all where the spins are disordered. In our test at 300 K, MnF₂, MnO and MnTe, and NiO and Fe₂O₃ with a U, came out at 0.7 to 1.4 times their measured conductivities, but Cr₂O₃ at 3.4 times.", "An element's sites are numbered in the order in which the structure lists them.", "Wavevectors q are in the reciprocal axes of the conventional cell.", "The remaining notes are on the crystal's structure and ground state.", "In our tests on five chlorides and bromides, the gap in r²SCAN with a U was up to 1.5 eV too narrow. We have tested no fluoride, whose gap may be several eV too narrow.", "r²SCAN+U can choose the wrong magnetic order, or give one to a crystal that really has none."], "caution": "Some of these results are doubtful; see the notes after them.", "values": {"conductivity_W_per_m_K": null}, "structure": {"cell": {"a": 9.32, "b": 6.682, "c": 7.938, "beta": 115.23}, "sites": [["La", "4e", 0, 0.442, 0.25], ["Ni", "4a", 0, 0, 0], ["F", "4e", 0, 0.0798, 0.25], ["F", "8f", 0.0108, 0.3007, 0.9694], ["F", "8f", 0.2315, 0.022, 0.6181]], "relaxed_in": "r²SCAN+U (U = 2.4 eV on Ni)", "starting_structure": "a calculated one from the Alexandria database"}, "ground_state": {"method": "r²SCAN+U", "program": "dft", "energy_above_hull_meV_per_atom": 108, "magnetic_order": "antiferromagnetic"}, "notes_on_the_results": {"notes": ["The conductivity isn't settled, since in displacements as large as thermal motion's at 600 K the cubic forces are 30.0% of the harmonic ones, and we trust force constants of the lattice at rest only up to 30%. The fitted force constants give no imaginary phonon.", "Its phonons' widths are on average 22.8% of their frequencies, counting none as over 100%, where we trust this perturbation theory only up to 8%. Without four-phonon scattering, whose calculated rates are unsure once they are so high, the mean width would be 11.3%. The solution itself came to 0.87 W/(m K), as a mean over directions. That and the figures below may be far off, and count as no values. In our tests, crystals that were too anharmonic mostly came out at 0.4 to 0.9 times their measured conductivities, but CuI at 4 times. The force constants were fitted to the forces in 100 randomly displaced supercells, with Born charges found by perturbation theory with PBEsol+U, on the crystal as relaxed in that, with a U of 6.2 eV on Ni.", "By direction, the solution came to 1.05 W/(m K) along a, 0.69 along b and 0.82 along c, and its principal values are 0.69, 0.82 and 1.09. The lowest lies along b.", "The heat capacity is 2.50 MJ/(m³ K). In displacements as large as classical thermal motion's, the cubic forces are 30% of the harmonic ones. The strongest bonds set that figure, which says little of a loosely held atom. Over all the modes, most of which carry little heat, the phonons' widths are on average 22.8% of their frequencies, and would be 11.3% without four-phonon scattering. Four-phonon collisions make 44% of the scattering of those that carry the heat.", "Half of the heat is carried by phonons below 114 cm⁻¹, and nine tenths below 427, in a spectrum that reaches 590. Half is carried by free paths of over 0.40 nm, in modes that hold 7.9% of the heat capacity. Half is carried by phonons that are faster than 2.3 km/s, and half by those that live longer than 0.21 ps. These medians follow whichever modes still carry the heat, so more scattering can raise them.", "By frequency, in steps of 50 cm⁻¹ from zero, the shares of the heat are 24, 21, 13, 9, 5, 9, 3, 3, 5 and 4%, with 3% above 500. By branch, counted from the lowest at each wavevector, the first 6 carry 14, 9, 5, 6, 3 and 3%, and the other 36 together 59%.", "These are the 8 modes with the largest shares of the heat on this mesh of 630 wavevectors, each with its number of equivalent wavevectors, its frequency, speed and lifetime, and their joint share: branch 1 at q = (1/5, 1/9, 0), ×4, 19 cm⁻¹, 2.3 km/s, 5.4 ps, 1.8%; branch 2 at q = (0, 0, 1/7), ×2, 23 cm⁻¹, 6.9 km/s, 1.0 ps, 1.6%; branch 1 at q = (1/5, 0, −2/7), ×2, 24 cm⁻¹, 5.5 km/s, 1.4 ps, 1.0%; branch 1 at q = (0, 2/9, 1/7), ×4, 28 cm⁻¹, 5.5 km/s, 0.63 ps, 0.9%; branch 1 at q = (0, 0, 1/7), ×2, 17 cm⁻¹, 2.7 km/s, 3.3 ps, 0.8%; branch 3 at q = (1/5, 0, −1/7), ×2, 34 cm⁻¹, 4.6 km/s, 1.0 ps, 0.8%; branch 2 at q = (0, 1/9, 1/7), ×4, 24 cm⁻¹, 6.4 km/s, 0.33 ps, 0.8%; branch 2 at q = (0, 1/9, 0), ×2, 15 cm⁻¹, 2.8 km/s, 3.5 ps, 0.7%. The modes nearest Γ also stand for the longer waves that the mesh misses, so their shares, and those of the lowest frequencies, depend on the mesh. The four-phonon rates are sampled at random, so the lifetime and share of a mode that is scattered mostly that way can be far off.", "It would be 50% higher without four-phonon scattering, the same with one isotope of each element, and the same by relaxation times, which treat every collision as resisting the flow. Tunnelling between modes gives 63% of it, or 0.54 W/(m K), which is left out of the shares of the heat above. In grains of 100 nm, whose walls scatter every phonon, it is 0.86 W/(m K), or 99% as much. That includes 0.54 W/(m K) of tunnelling, which was calculated again with the walls' scattering added to the modes' widths. Of the heat in those grains, tunnelling aside, half is carried below 115 cm⁻¹ and nine tenths below 428, and the lowest three branches carry 28%. With tunnelling, the conductivity within such a grain is 1.04 W/(m K) along a, 0.69 along b and 0.82 along c. Tunnelling isn't calculated again for the mean values without four-phonon scattering and with one isotope of each element, but is held at 0.54 W/(m K).", "By the fitted force constants, the lowest optical mode at Γ is 26 cm⁻¹, with 100% of its kinetic energy on F (53% on F3 and 43% on F2); and the lowest mode of the waves that double the cell, at the zone-boundary point q = (1, 0, 0), is 27 cm⁻¹, moving the atoms mostly along c, with 56% of its kinetic energy on La, 25% on F (13% on F2) and 19% on Ni. Under 40 cm⁻¹ the fit can be off by tens of cm⁻¹, and can hide a weak instability. A mode can be low because its atoms are heavy, so these shares needn't show which atom is held most loosely.", "At 600 K its phonons are strongly damped. Heat then also shifts their frequencies, which is left out, and can change the value by a third or more.", "A separate calculation of its harmonic spectrum, by frozen waves, found no imaginary mode at its own wavevectors."]}, "run_times": {"this_property": ["Drawing of randomly displaced supercells: 2 s on 4 vCPUs (AMD EPYC).", "r²SCAN+U single point, 102 runs (spin-polarised): from 13 s (42 atoms, 2×2×2 k-mesh) to 56 s (70 atoms, 2×2×2 k-mesh) on 16 vCPUs (AMD EPYC), summing to 49 min.", "r²SCAN+U single point, 2 runs (42 atoms, 4 k-points, spin-polarised): 23 to 24 s each on 4 vCPUs (AMD EPYC).", "PBEsol+U single point (14 atoms, 48 k-points, spin-polarised): 16 s on 4 vCPUs (AMD EPYC).", "PBEsol+U single point (14 atoms, 192 k-points, spin-polarised): 18 s on 16 vCPUs (AMD EPYC).", "PBEsol+U relaxation (14 atoms, 48 k-points, spin-polarised, 6 steps): 12 s on 16 vCPUs (AMD EPYC).", "PBEsol+U single point with band energies, 2 runs (14 atoms, 192 k-points, spin-polarised): 24 s (bands at 93 k-points) and 25 s (bands at 182 k-points) on 16 vCPUs (AMD EPYC).", "PBEsol+U DFPT permittivity and Born charges with their ground state (14 atoms, 48 k-points, further k-points of its own for the field's response, spin-polarised): 39 s on 16 vCPUs (AMD EPYC).", "phono3py and FourPhonon, phonon Boltzmann transport with three-phonon scattering and randomly sampled four-phonon processes, after a fit of force constants to given forces (14 atoms, 630 three-phonon q-points): 6.2 min on 16 vCPUs (AMD EPYC).", "Together these used 15 vCPU-hours."]}}